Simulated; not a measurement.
{"title": "Diffusion of Pt through Nb₂N, by Nb vacancies", "series": ["Guests in Nb₂N, on the Nb site", "Pt in conducting nitrides, on a metal's site"], "method": "Plane-wave PAW DFT in our DFT code, in a neutral periodic cell of the ideal crystal, of fixed size, at 0 K, with no zero-point energy or spin–orbit coupling. The learned potential PET-OMat-S 1.0 proposed starting structures, and gives none of the values. r²SCAN relaxed them with quicker settings: a 2×2×2 k-mesh, a smearing of 0.2 eV, coarser grids, larger cores for a host's late metals, and plane waves that fade out around 390 eV. r²SCAN's energies are single points at those structures, on a 6×6×6 mesh (interpolated from a coarser one) with that cutoff at 570 eV and a search for lower electronic and magnetic states, and are extrapolated from a smearing of 0.1 eV to none. PBEsol, RPBE and optB86b-vdW gave single points on the coarse mesh, with spin only where r²SCAN has moments and with those structures stretched to each one's own lattice, and take r²SCAN's correction for the mesh.", "search": "The potential found 25 forms and tried 107 paths between them. r²SCAN then made 17 relaxations, screened the saddles that could matter by single points, and made 17 climbing-image elastic bands, from bent starts. No saddle's vibrations were calculated. The search allows one vacancy, within 5.5 Å of the guest, and at most one host atom on a wrong site, so it leaves out clusters of vacancies. This is diffusion through the perfect lattice, while in a real film grain boundaries are often much faster.", "definitions": "The migration barrier is the highest saddle of the lowest path found on which the guest can travel without end, over the defect's lowest form. The pair has to travel as a whole, so the vacancy must also get round the guest, or leave it and come back. A binding energy is positive where the two attract. The activation energies are the highest saddle over the lone guest on its site, with and without the cost of making the vacancy, and hold at low temperature while few guests are paired. But where a vacancy costs less than the binding energy, most guests on these sites are paired in equilibrium, so the one with equilibrium vacancies counts from the pair, and equals the migration barrier. Clusters aren't allowed for. A guest that prefers another sort of site has to pay that difference too. A removed host atom goes to a reservoir at either of two limits. Each is where the host meets that pure element (body-centred cubic Nb; N₂ gas) or, if that comes first, where the other element's vacancies cost nothing. Each method has its own limits, which are named as in r²SCAN. These are outer bounds, which ignore antisites, the host's other compounds and any that the guest would form. A relaxation volume is by how much the defect would swell the crystal at a fixed shape (which the bulk modulus also assumes), and directions are on the conventional cell's three axes.", "known_errors": "Against measurements, the main method's activation energies with equilibrium vacancies, taken at a pure element's chemical potential or midway between the two and not at these records' narrower limits, were 51% off on average (2.25 eV, and at worst 101% too high, for Mo in MoSi₂) for 10 cases in TiC, ZrC, NbC, NiAl, MoSi₂, TiSi₂, CoSi₂ and TiN, and 9 were too high. That misses our mark for the values. The other functionals erred alike. The cell's size and the search's limits explain a part. The rest, which wasn't tested, is probably that real samples are off stoichiometry, and diffuse by clusters of defects or along boundaries. So diffusion in a real film may be many decades faster. The barrier wasn't checked apart from the other terms. In tests, a final mesh 1.6 times as dense moved 9 barriers by 0.01 eV on average (0.4% of their size, and 0.03 eV at most), and 21 vacancies' formation energies by 0.03 eV on average (1.4% of their size, and 0.13 eV at most). Cells of twice the size moved 14 barriers by 0.09 eV on average (3.0% of their size, and 0.39 eV at most), and 12 vacancies' formation energies by 0.07 eV on average (2.3% of their size, and 0.29 eV at most). VASP in our DFT code's place moved 7 barriers by 0.01 eV on average (0.3% of their size, and 0.02 eV at most), and 4 vacancies' formation energies by 0.01 eV on average (0.3% of their size, and 0.02 eV at most). The search can miss a lower path or form. Of 53 routes that a test searched again, twice as hard and with other potentials, 4 ended with a saddle or a resting form over 0.1 eV lower, and 2 with one that much higher, by up to 23% of the barrier. Binding energies are less sure in proportion. The denser mesh moved 7 of them by 0.03 eV on average (9% of their size, and 0.06 eV at most), and the larger cells moved 10 by 0.04 eV (10%, and 0.14 eV at most).", "host": {"name": "Nb₂N", "structure": "ε-Fe₂N type, a hexagonal metal with half its octahedral holes filled", "space_group": "P-31m (162)", "r²SCAN lattice constants, Å": [5.304, 5.304, 4.977], "r²SCAN bulk modulus, GPa": 270, "supercell": "108 sites, at least 11.72 Å from their images", "formation energy, eV per atom": {"r²SCAN": -1.05, "PBEsol": -1.07, "RPBE": -0.81, "optB86b-vdW": -1.05}, "r²SCAN mean Bader charges, e": {"Nb": 0.89, "N": -1.78}, "r²SCAN chemical potentials, in eV from the pure elements'": {"Nb-rich": {"Nb": 0.0, "N": -3.15}, "N-rich": {"Nb": -1.58, "N": 0.0}}}, "values": {"migration barrier, eV": {"r²SCAN": 3.12, "PBEsol": 3.06, "RPBE": 2.95, "optB86b-vdW": 3.02}, "vacancy's formation energy, eV": {"against pure Nb": {"r²SCAN": 2.93, "PBEsol": 3.18, "RPBE": 2.66, "optB86b-vdW": 3.1}, "Nb-rich": {"r²SCAN": 2.93, "PBEsol": 3.18, "RPBE": 2.66, "optB86b-vdW": 3.1}, "N-rich": {"r²SCAN": 1.35, "PBEsol": 1.58, "RPBE": 1.44, "optB86b-vdW": 1.52}}, "activation energy with equilibrium vacancies, eV": {"Nb-rich": {"r²SCAN": 5.78, "PBEsol": 5.98, "RPBE": 5.34, "optB86b-vdW": 5.83}, "N-rich": {"r²SCAN": 4.2, "PBEsol": 4.37, "RPBE": 4.12, "optB86b-vdW": 4.25}}, "binding energy of the lowest pair, eV": {"r²SCAN": 0.28, "PBEsol": 0.26, "RPBE": 0.27, "optB86b-vdW": 0.29}, "activation energy at a fixed concentration of vacancies, eV": {"r²SCAN": 2.84, "PBEsol": 2.79, "RPBE": 2.68, "optB86b-vdW": 2.73}, "r²SCAN binding energy of a pair 5.3 Å apart, partly with the quicker settings, eV": -0.04, "the path's highest hop that moves the guest": {"in which": "the guest moves 2.09 Å", "its top over the lowest pair, eV": {"r²SCAN": 0.81, "PBEsol": 0.91, "RPBE": 0.78, "optB86b-vdW": 0.89}}, "directions": "That barrier is for travel within the (0 0 1) plane or any equivalent. A vacancy that goes further than 5.5 Å from the guest wasn't tried, and might open more directions at that barrier.", "migration barrier in all three dimensions (an upper bound), eV": {"r²SCAN": 3.14, "PBEsol": 3.14, "RPBE": 2.96, "optB86b-vdW": 3.08}, "agreement": "r²SCAN, PBEsol, RPBE and optB86b-vdW put the migration barrier from 2.95 to 3.12 eV, a spread of 5% of r²SCAN's value."}, "rates": {"about": "Each is log₁₀ of a rate in s⁻¹, as ν exp(−E/kT) with that functional's energy. ν is 4.2 THz, the frequency in a sine-shaped well of the limiting hop's r²SCAN height, length and mass. That leaves out the entropy and the number of equivalent hops, which can add two or more decades, and an error of 0.1 eV is 0.75 decades at 400 °C.", "one pair's passages over the highest saddle": {"100 °C": {"r²SCAN": -29.5, "PBEsol": -28.7, "RPBE": -27.3, "optB86b-vdW": -28.2}, "400 °C": {"r²SCAN": -10.7, "PBEsol": -10.3, "RPBE": -9.5, "optB86b-vdW": -10.0}, "800 °C": {"r²SCAN": -2.0, "PBEsol": -1.7, "RPBE": -1.3, "optB86b-vdW": -1.6}}}, "the lowest form, in r²SCAN": {"form": "The guest is on a site of Nb, 0.57 Å from its centre. Empty site: Nb (2.5 Å from the guest).", "guest's nearest atoms' distances, Å": {"N": [2.26, 2.59, 2.59], "Nb": [2.71, 2.71, 2.82, 2.82]}, "guest's Bader charge, e": -0.84, "guest's Bader volume, Å³": 22.1, "guest's moment, μB": 0.0, "relaxation volume, Å³": -3.8, "atoms around the guest (x y z from it, Å)": "N -1.06 1.83 0.79; N 1.75 0.22 -1.89; N -1.07 -1.41 -1.89; Nb 0.76 1.68 1.98; Nb -1.84 0.18 1.98; Nb -0.10 -2.78 -0.50; Nb 2.45 -1.31 -0.50; Nb 2.49 1.67 -0.51; Nb -2.69 -1.32 -0.51; Nb -0.13 3.22 -0.50; Nb -2.73 1.72 -0.51; Nb 0.76 -1.31 -2.98; N 1.66 -2.88 0.70"}, "the highest saddle, in r²SCAN": {"on a hop in which": "an atom of Nb moves 2.94 Å", "that atom's nearest atoms' distances, Å": {"N": [1.99, 2.58]}, "guest's nearest atoms' distances, Å": {"N": [2.31, 2.4, 2.74], "Nb": [2.66, 2.73, 2.74, 2.81, 2.86, 2.9]}, "guest's Bader charge, e": -1.07, "guest's Bader volume, Å³": 21.1, "guest's moment, μB": 0.0, "relaxation volume, Å³": 0.1, "atoms around the guest (x y z from it, Å)": "N -0.89 1.90 0.96; N -0.91 -1.39 -1.73; Nb 2.66 0.04 -0.13; Nb -1.71 0.24 2.12; N 1.90 0.19 -1.96; Nb 1.01 -1.38 2.14; Nb 0.07 -2.78 -0.40; Nb 0.89 1.71 2.12; Nb -2.56 -1.32 -0.37; Nb -2.55 1.74 -0.36; Nb 0.09 3.23 -0.40; Nb 0.90 -1.32 -2.89; Nb -1.69 0.16 -2.90; Nb 0.95 1.74 -2.86"}, "path": {"about": "Energies here are r²SCAN's with the quicker settings, over form A, which is the lowest with the final ones. These hops can be repeated without end, and each round advances the guest by 2.65 Å along [1 1 0] on average.", "forms": {"A": {"energy, eV": 0.0, "form": "The guest is on a site of Nb, 0.57 Å from its centre. Empty site: Nb (2.5 Å from the guest)."}, "B": {"energy, eV": 0.15, "form": "The guest is on a site of Nb, 0.49 Å from its centre. Empty site: Nb (5.2 Å from the guest)."}, "C": {"energy, eV": 0.15, "form": "The guest is on a site of Nb, 0.39 Å from its centre. Empty site: Nb (4.2 Å from the guest)."}, "D": {"energy, eV": 0.26, "form": "The guest is on a site of Nb, 0.49 Å from its centre. Empty site: Nb (3.3 Å from the guest)."}, "E": {"energy, eV": 0.19, "form": "The guest lies off the sites, 0.72 Å from the nearest. Empty sites: Nb (0.7 Å from the guest), Nb (2.5 Å from the guest)."}, "F": {"energy, eV": 0.29, "form": "The guest is on a site of Nb, 0.51 Å from its centre. Empty site: Nb (2.7 Å from the guest)."}}, "hops": [{"from": "B", "to": "C", "in which": "an atom of Nb moves 3.01 Å", "top, eV": 3.04}, {"from": "C", "to": "D", "in which": "an atom of Nb moves 2.91 Å", "top, eV": 2.87}, {"from": "D", "to": "E", "in which": "an atom of Nb moves 2.98 Å", "top, eV": 2.75}, {"from": "E", "to": "F", "in which": "an atom of Nb moves 2.94 Å", "top, eV": 3.12}, {"from": "F", "to": "E", "in which": "the guest moves 2.09 Å", "top, eV": 0.83}, {"from": "E", "to": "D", "in which": "an atom of Nb moves 2.98 Å", "top, eV": 2.75}, {"from": "D", "to": "C", "in which": "an atom of Nb moves 2.91 Å", "top, eV": 2.87}, {"from": "C", "to": "B", "in which": "an atom of Nb moves 3.01 Å", "top, eV": 3.04}]}, "run_times": ["r²SCAN relaxation of the perfect supercell, in our DFT code (108 atoms): 61 s on 16 vCPUs (AMD EPYC).", "r²SCAN single points at the full cutoff, on the fine mesh with a search for lower electronic states, and on the coarse mesh, in our DFT code, 9 runs (107 to 108 atoms): 33 to 51 s each on one H100.", "single points in PBEsol, RPBE, optB86b-vdW, in our DFT code, 4 runs (107 to 108 atoms): 13 to 34 s each on one H100.", "relaxations of a reference crystal or molecule in each functional, in our DFT code, 8 runs (1 to 9 atoms): 7 to 118 s each on 8 vCPUs (AMD EPYC).", "a search for forms and paths with the learned potential PET-OMat-S 1.0, which only proposes structures (107 atoms): 1,157 s on 8 vCPUs (AMD EPYC).", "a stretch of the search for the lowest path, which is many r²SCAN relaxations and elastic bands, in our DFT code (107 atoms): 418 s on one H100.", "a search for single sites' forms with the learned potential PET-OMat-S 1.0, which only proposes structures, 2 runs (107 to 108 atoms): 76 to 229 s each on 4 vCPUs (AMD EPYC, Intel Xeon).", "r²SCAN relaxations of one site, in our DFT code, 2 runs (107 to 108 atoms): 101 to 442 s each on 8 vCPUs (AMD EPYC)."]}